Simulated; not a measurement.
{"formula": "SrCa7Mn5Ti3O24", "space_group": "Cm", "property": "orbital make-up of the electronic states", "method": {"name": "r²SCAN+U (U = 1.7 eV on Mn and 1.4 eV on Ti), with Löwdin's projections of the states", "program": "our DFT code", "known_error": "In our tests on eleven compounds of Cr to Ni, VASP's U, which acts on other orbitals than our DFT code's, gave the d states 1 to 9 points more of the valence edge, in one made the lowest empty state another band's, and moved the d states' centre up by up to 0.4 eV and the anion's p down by up to 0.6 in the five where those were compared, while another choice of orbitals often changes a share by 10 to 60% of itself."}, "notes": ["Our DFT code projects the states on free atoms' orbitals, made orthogonal by Löwdin's method, and our own script averages over energy, so counts and shares are approximate.", "A shell's centre is the mean energy of the middle 80% of its filled states, over all its element's atoms, and its marks are the means around their 10% and 90% points. Its count includes its share of the bonds, so a formally empty shell has one too.", "What a shell has below the lowest energy that is counted, as in the 2s bands of N, O and F, is left out, so its count can be short.", "Energies are from the valence-band top, and states are counted down to −12 eV. A shell may have gaps between its marks, so its centre is a mean and needn't be a level. Weight in a distant band can pull a mark far out, and the centre too.", "The U lowers the filled states of the shell that it acts on and raises the empty ones, so these figures depend on its size.", "The shares of the highest filled and the lowest empty state are means over any states that are degenerate with them. Those within 0.3 eV can differ, since a flatter band nearby can outweigh that state.", "The rest of the states lies in shells that aren't named, such as most elements' outer s, or in no orbital, as between the atoms. Most metals' empty p shells aren't projected on, so their neighbours' counts and shares take in part of that weight.", "The empty d shells of Sr and Ca are projected on for the shares, and not for the counts.", "The d shells of Sr and Ca are wide enough to take in part of the neighbours' states, so their weight in the filled states can be too high.", "The remaining notes are on the crystal's structure and ground state.", "In our tests on oxides, the gap in r²SCAN with a U missed measured ones by 0.5 eV on average, and was about as often too wide as too narrow.", "r²SCAN+U can choose the wrong magnetic order, or give one to a crystal that really has none."], "caution": "The crystal's structure or ground state is in some doubt; see the notes after the results.", "structure": {"cell": {"a": 10.748, "b": 10.671, "c": 7.506, "beta": 90.06}, "sites": [["Sr", "2a", -0.0007, 0, 0.0008], ["Ca", "2a", 0.0064, 0, 0.4929], ["Ca", "2a", 0.4984, 0, 1.0002], ["Ca", "2a", 0.5082, 0, 0.4922], ["Ca", "4b", 0.2495, 0.2543, 0.4922], ["Ca", "4b", 0.2564, 0.2515, 1.0002], ["Mn", "2a", 0.2543, 0, 0.2476], ["Mn", "2a", 0.7512, 0, 0.2473], ["Mn", "2a", 0.7515, 0, 0.7448], ["Mn", "4b", 0.0024, 0.2513, 0.2475], ["Ti", "2a", 0.254, 0, 0.7453], ["Ti", "4b", 0.0025, 0.2512, 0.745], ["O", "2a", 0.2225, 0, 0.0025], ["O", "2a", 0.2923, 0, 0.4914], ["O", "2a", 0.7149, 0, 0.9978], ["O", "2a", 0.7902, 0, 0.4952], ["O", "4b", 0.0389, 0.249, 0.0021], ["O", "4b", 0.1263, 0.376, 0.2881], ["O", "4b", 0.1275, 0.1252, 0.2913], ["O", "4b", 0.1271, 0.1251, 0.7065], ["O", "4b", 0.1285, 0.3777, 0.7073], ["O", "4b", 0.3728, 0.3717, 0.213], ["O", "4b", 0.3718, 0.3741, 0.7781], ["O", "4b", 0.3784, 0.1248, 0.2019], ["O", "4b", 0.3781, 0.1251, 0.7874], ["O", "4b", 0.4663, 0.2456, 0.4912]], "relaxed_in": "r²SCAN+U (U = 1.7 eV on Mn and 1.4 eV on Ti)", "starting_structure": "a calculated one from the Alexandria database"}, "values": {"filled_shells": {"Mn 3d": {"electrons_per_atom": 4.8, "centre_eV": -4.05, "lower_mark_eV": -5.4, "upper_mark_eV": -1.1}, "Ti 3d": {"electrons_per_atom": 1.9, "centre_eV": -3.43, "lower_mark_eV": -4.8, "upper_mark_eV": -1.5}, "O 2p": {"electrons_per_atom": 5.1, "centre_eV": -2.36, "lower_mark_eV": -4.8, "upper_mark_eV": -0.5}}, "shares_within_0.3_eV_of_the_valence_band_top_percent": {"O 2p": 95, "Ca 3d": 2, "Mn 3d": 1, "the rest": 1}, "shares_within_0.3_eV_of_the_conduction_band_bottom_percent": {"Mn 3d": 63, "O 2p": 26, "Ti 3d": 1, "Ca 3d": 1, "the rest": 9}, "shares_of_the_highest_filled_state_percent": {"O 2p": 97, "Ca 3d": 2, "the rest": 1}, "shares_of_the_lowest_empty_state_percent": {"Mn 3d": 65, "O 2p": 23, "Ti 3d": 2, "Ca 3d": 1, "the rest": 9}, "other_spins_edge_below_the_valence_band_top_eV": 0.06, "other_spins_edge_above_the_conduction_band_bottom_eV": 0.23, "top_and_bottom_have_opposite_spins": true}, "ground_state": {"method": "r²SCAN+U", "program": "our DFT code", "energy_above_hull_meV_per_atom": 22, "magnetic_order": "ferrimagnetic", "kind_of_order_is_decided_in_this_method": false}, "notes_on_the_results": {"notes": ["The remaining notes are on the crystal's structure and ground state.", "The magnetic order is undecided, since the lowest states are too close to rank with confidence.", "The gap depends on the order: in r²SCAN+U and on the same k-points, another state, with opposed spins and no net moment, has a gap that is 0.24 eV wider."]}, "run_times": {"this_property": ["Our DFT code, r²SCAN+U single point with density of states, 2 runs (40 atoms, 4×4×4 k-mesh, 8×8×8 k-mesh for the density of states, spin-polarised): 9.3 to 9.8 min each on 16 vCPUs (AMD EPYC).", "Of these, the runs added for the analysis of the shells (methods run: r²SCAN+U) used 2.5 vCPU-hours.", "Of these, the runs added for the analysis of the band edges (methods run: r²SCAN+U) used 2.6 vCPU-hours.", "A calculation may also rest on runs that weren't added for it."]}}